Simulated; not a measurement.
{"formula": "Cu2Cr3AsS8", "space_group": "R-3m", "property": "relaxed structure and formation energy", "method": {"name": "r²SCAN", "program": "dft", "known_error": "On magnetic metals in our tests, it missed measured formation enthalpies by 0.08 eV per atom and volumes by 2% on average. Its competing phases and elements may have used one too. Put on one zero, their energies agreed within 0.13 meV per atom in nine of ten, but about one magnetic run in fifty ended in another state."}, "notes": ["A learned potential took the relaxation's first steps, and DFT finished it. No distortion of lower symmetry was looked for, except any that an order of spins or orbitals brings, so the crystal may be unstable against one.", "The hull is built from a list of measured and predicted phases of these elements, in the same method. Most of those were relaxed by a learned potential and then loosely by DFT, which in a few left the potential's cell as it was.", "In our tests the cohesive energies of 22 transition metals missed by 0.4 eV per atom on average, and a compound carries its elements' errors in proportion.", "The states at the Fermi level are averaged over about 0.1 eV.", "A label such as S1 counts that element's sites, in the structure's order.", "Our list of phases has no other structure of this formula, so none was compared.", "Without a U, r²SCAN can turn an insulating sulfide or selenide with moments into a metal, as r²SCAN did GaV₄S₈ in our tests, though most such metals had no gap in HSE06 either.", "r²SCAN can give a metal moments that are too large, or that the real one lacks, and can choose the wrong order."], "caution": "Some of these results are doubtful; see the notes after them.", "values": {"formation_energy_eV_per_atom": -0.723, "energy_above_hull_meV_per_atom": 0, "cohesive_energy_eV_per_atom": 3.92, "band_gap_eV": 0.0, "states_at_fermi_level_per_eV_per_atom": 0.4, "unenhanced_sommerfeld_coefficient_mJ_per_K2_per_mol_of_atoms": 0.93, "density_g_per_cm3": 4.2, "volume_Å3_per_atom": 17.35, "magnetic_order": "ferromagnetic", "kind_of_order_is_decided_in_this_method": false, "net_moment_μB_per_formula_unit": 7.89, "dimensions_of_bonding": 3, "is_polar": false, "nearest_neighbours_Å": {"Cu–S": 2.25, "Cr–S": 2.39, "As–S": 2.45}, "neighbours": {"Cu": "4 S (1 at 2.25 and 3 at 2.28 Å) [CuS₄ tetrahedron, angles 106 to 112°]", "Cr": "6 S at 2.39 Å [CrS₆ octahedron, angles 87 to 93°]", "As": "6 S at 2.45 Å [AsS₆ octahedron, angles 85 to 95°]", "S1": "1 Cu at 2.25 Å and 3 Cr at 2.39 Å", "S2": "1 Cu at 2.28 Å, 2 Cr at 2.39 Å and 1 As at 2.45 Å"}, "shortest_distances_of_other_pairs_Å": {"Cr–Cr": 3.48}, "lowest_mixture_of_other_formulas": [{"formula": "CuCr2S4", "space_group": "Fd-3m", "share_of_atoms": 0.75, "formation_energy_eV_per_atom": -0.89, "structure_is_from": "the Materials Project"}, {"formula": "As2S3", "space_group": "P2_1/c", "share_of_atoms": 0.139, "formation_energy_eV_per_atom": -0.168, "structure_is_from": "the Materials Project"}, {"formula": "Cu9As4S12", "space_group": "R3", "share_of_atoms": 0.099, "formation_energy_eV_per_atom": -0.323, "structure_is_by_analogy": true}, {"formula": "S", "share_of_atoms": 0.012}], "energy_above_that_mixture_meV_per_atom": 0}, "structure": {"cell": {"a": 6.96, "c": 17.375}, "sites": [["Cu", "6c", 0, 0, 0.3712], ["Cr", "9d", 0.5, 0, 0.5], ["As", "3a", 0, 0, 0], ["S", "6c", 0, 0, 0.2415], ["S", "18h", 0.1588, 0.8412, 0.088]], "relaxed_in": "r²SCAN", "before_relaxation": {"source": "a guess, made by putting other elements into another crystal's structure, and relaxing or resizing it with learned potentials", "space_group": "R-3m", "cell": {"a": 6.951, "c": 17.454}, "sites": [["Cu", "6c", 0, 0, 0.3717], ["Cr", "9d", 0.5, 0, 0.5], ["As", "3a", 0, 0, 0], ["S", "6c", 0, 0, 0.2417], ["S", "18h", 0.1583, 0.8417, 0.0877]]}}, "notes_on_the_results": {"notes": ["Another state ties with parallel spins, which are shown by convention.", "Through its 4 S, Cu shares corners with 9 Cr and 3 As. Through its 6 S, Cr shares edges with 4 Cr and 2 As, and corners with 6 Cu. Through its 6 S, As shares edges with 6 Cr, and corners with 6 Cu.", "The formation energy is relative to fcc Cu, antiferromagnetic bcc Cr, black As (not its usual form) and orthorhombic S₈.", "The relaxed crystal is itself among the listed phases, one built by analogy with a form of Cu₂Cr₃SbS₈.", "The magnetic order is undecided, since the lowest states are too close to rank with confidence."]}, "run_times": {"relaxation_and_ground_state": ["The learned potential PET-OMat, first guess at the structure, which DFT may not use (14 atoms): 9 s on 4 vCPUs (AMD EPYC).", "r²SCAN single point, 2 runs (14 atoms): 13 s (50 k-points, spin-polarised) and 14 s (6×6×6 k-mesh, light settings) on 4 vCPUs (AMD EPYC).", "r²SCAN single point, 13 runs (spin-polarised): from 8 s (14 atoms, 392 k-points) to 52 s (56 atoms, 98 k-points) on 16 vCPUs (AMD EPYC), summing to 4.7 min.", "r²SCAN relaxation, 3 runs (spin-polarised): from 19 s (14 atoms, 196 k-points, 6 steps) to 42 s (56 atoms, 49 k-points, 5 steps) on 16 vCPUs (AMD EPYC), summing to 90 s.", "r²SCAN single point with band energies (14 atoms, 392 k-points, bands at 111 k-points, spin-polarised): 28 s on 16 vCPUs (AMD EPYC).", "Together these used 1.8 vCPU-hours."]}}